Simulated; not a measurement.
{"formula": "KLaGeS4", "space_group": "P2_1", "property": "Bader charges", "method": {"name": "r²SCAN+rVV10, with Bader's analysis of the density", "program": "our DFT code", "known_error": "In our tests on over 100 crystals, our DFT code's and VASP's mean charges of an element differed by 0.01 e in the median, and by about 0.3 e at most, in perchlorates, where our DFT code's match a calculation with all the electrons."}, "notes": ["A Bader charge is not an oxidation state: in a salt it's usually smaller, and in an alloy it also counts how the atoms share the space.", "Our own script averages the atoms' charges, and gives any maximum of the density on a bond between two like atoms of a non-metal or metalloid to those atoms.", "The remaining notes are on the crystal's structure and ground state.", "The gap in r²SCAN+rVV10 is typically 20 to 30% too narrow, by our tests."], "values": {"mean_charges_e": {"K": 0.85, "La": 1.95, "Ge": 1.4, "S": -1.05}, "mean_basin_volumes_Å3": {"K": 21.7, "La": 21.0, "Ge": 12.2, "S": 32.1}}, "structure": {"cell": {"a": 6.664, "b": 6.704, "c": 8.609, "beta": 107.6}, "sites": [["K", "2a", 0.2311, 0, 0.4347], ["La", "2a", 0.2674, 0.0132, 0.9451], ["Ge", "2a", 0.2837, 0.4869, 0.1884], ["S", "2a", 0.0865, 0.4844, 0.3496], ["S", "2a", 0.0912, 0.4485, 0.9292], ["S", "2a", 0.481, 0.7438, 0.7661], ["S", "2a", 0.4853, 0.7549, 0.2217]], "relaxed_in": "r²SCAN+rVV10", "starting_structure": "a calculated one from the Materials Project"}, "ground_state": {"method": "r²SCAN+rVV10", "program": "our DFT code", "energy_above_hull_meV_per_atom": 0, "magnetic_order": "none"}, "run_times": {"this_property": ["Our DFT code, r²SCAN+rVV10 single point with Bader charges (14 atoms, 120 k-points): 17 s on 16 vCPUs (AMD EPYC)."]}}